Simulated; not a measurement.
{"material": "amorphous Si₅₃Mg₃₀Al₁₇ oxide", "nominal_atomic_percent": {"Al": 6.5, "Mg": 11.47, "O": 61.76, "Si": 20.27}, "how_its_cells_were_made": "The learned potential PET-MAD-S 1.6 cooled 6 melts of about 99 atoms (starting temperature 3700 to 4200 K) at 82 to 93 K/ps, with its pressure corrected to DFT's, to 45% of their starting temperature, and then to 300 K in a few ps. VASP, in r²SCAN+rVV10 without spin, then relaxed each glass's atoms and volume at 0 K. Springs kept the hot anions from pairing. So fast a quench leaves more disorder than a real glass has, and the composition may really crystallise or unmix.", "cell": "Number 4 of 6. One cell's values scatter about the glass's.", "atoms_in_the_cell": {"Al": 6, "Mg": 12, "O": 63, "Si": 21}, "structure": {"method": "A learned potential's quench, last relaxed in r²SCAN+rVV10 by our DFT code.", "cubic_cell_side_angstrom": 10.744, "positions_angstrom": {"Al": [[5.89, 7.54, 5.97], [0.24, 5.96, 5.18], [4.03, 7.23, 3.54], [4.6, 1.46, 2.78], [8.21, 6.02, 1.43], [6.28, 1.96, 4.88]], "Mg": [[9.14, 9.19, 5.01], [5.68, 5.02, 2.15], [0.39, 6.31, 0.01], [9.32, 1.26, 10.35], [3.16, 7.04, 6.59], [9.51, 8.6, 1.83], [3.2, 5.58, 1.2], [2.39, 8.86, 1.41], [9.8, 1.89, 3.64], [1.33, 1.59, 1.41], [0.4, 0.6, 6.26], [4.34, 4.43, 5.01]], "O": [[0.56, 8.24, 0.64], [8.03, 2.62, 10.47], [10.6, 8.68, 3.65], [1.44, 5.04, 1.19], [7.31, 8.05, 5.01], [7.29, 5.43, 4.44], [7.56, 5.92, 9.37], [5.44, 4.45, 8.59], [9.79, 10.38, 0.71], [1.57, 1.46, 7.82], [6.45, 6.35, 7.07], [8.77, 0.03, 3.94], [5.11, 6.85, 9.31], [10.36, 2.28, 5.6], [7.41, 4.27, 1.73], [6.09, 3.62, 5.9], [7.85, 2.8, 4.35], [0.01, 9.85, 9.14], [8.67, 7.43, 0.3], [4.82, 2.69, 4.01], [2.39, 1.48, 5.46], [4.69, 8.49, 6.86], [2.98, 4.88, 6.33], [5.79, 2.2, 1.29], [10.72, 2.97, 2.2], [4.33, 2.32, 9.73], [3.4, 7.43, 0.53], [5.62, 8.83, 0.32], [9.93, 9.85, 6.66], [1.8, 3.87, 8.71], [3.81, 9.11, 9.26], [8.56, 8.36, 8.52], [0.45, 4.75, 6.57], [1.71, 9.87, 5.08], [3.51, 0.18, 3.33], [6.52, 2.08, 8.34], [8.7, 4.26, 6.39], [6.51, 6.73, 1.59], [3.37, 2.1, 1.5], [8.46, 0.29, 8.43], [9.47, 6.8, 5.39], [1.43, 7.26, 5.4], [0.5, 1.98, 10.29], [8.63, 7.04, 2.9], [8.12, 1.48, 2.0], [2.47, 8.1, 3.23], [10.18, 2.87, 8.13], [4.08, 2.56, 7.23], [4.58, 4.39, 0.62], [2.13, 6.46, 8.14], [3.6, 10.74, 7.25], [4.04, 5.58, 2.98], [1.72, 10.48, 0.55], [4.55, 6.77, 5.14], [6.01, 10.24, 8.3], [6.16, 0.66, 3.48], [0.31, 5.13, 3.68], [0.93, 0.9, 3.32], [9.8, 5.33, 1.27], [7.42, 9.45, 2.09], [6.83, 0.79, 6.14], [5.1, 8.43, 2.9], [10.17, 6.33, 9.13]], "Si": [[10.08, 3.47, 6.63], [1.29, 8.46, 4.31], [6.98, 0.67, 7.73], [7.42, 2.73, 1.15], [6.17, 5.88, 8.56], [1.92, 5.02, 7.54], [8.79, 7.0, 9.46], [4.43, 2.82, 0.51], [2.99, 1.43, 6.97], [4.56, 9.66, 7.94], [0.2, 4.56, 2.15], [9.43, 9.68, 8.19], [7.59, 0.17, 2.87], [6.2, 8.34, 1.75], [0.37, 9.76, 0.02], [5.15, 2.9, 8.43], [8.2, 6.78, 4.42], [0.86, 2.57, 8.87], [4.49, 8.0, 10.23], [2.2, 0.45, 4.17], [7.51, 4.06, 5.31]]}}, "density": {"method": "The volume that VASP's r²SCAN+rVV10 gave after the learned potential's quench.", "known_error": "It was 4% from the measured density (root mean square) in 45 oxide glasses and dense films.", "g_per_cm3": 2.75}, "thermal_conductivity": {"method": "Calculated by the harmonic theory of Allen and Feldman, in r²SCAN+rVV10 without spin, by our plane-wave PAW DFT code. That relaxed the cell's atoms again at its volume, to 0.003 eV/Å, and found its force constants by perturbation theory, at 500 eV and Γ. They were interpolated to 4×4×4 wavevectors, with the long-ranged forces of the Born charges. A mode's diffusivity sums its couplings to the others by the heat flux, and we gave that sum's delta function a Gaussian's standard deviation of 1.4 meV, which is four spacings of the lower half of the modes. The modes have Bose–Einstein statistics, and the structure is frozen at every temperature. Anharmonicity, the long free paths of sound waves, any electrons' heat and a film's interfaces are left out.", "known_error": "It usually reads low, and it failed its check on films. For about 55 bulk oxide glasses at room temperature, it gave a median 0.8 of the measured value, and 0.65 to 1.1 for eight in ten. About a quarter of those were measured as diffusivities, which we multiplied by our own heat capacities. For 19 oxide and nitride films the median was 0.8 too, but that range was 0.5 to 1.6, and it predicted the changes between one laboratory's films no better than assuming none. In–Zn and In–Ga–Zn oxides read 0.45 to 0.75, and no oxide of Hf or Zr could be checked. Other temperatures are nearly unchecked, and the cold values can be much lower still, as Si₃N₄'s was at 100 K.", "at_300_k_w_per_m_k": 1.03, "along_x_y_and_z_at_300_k_w_per_m_k": [1.01, 1.1, 0.976], "by_temperature_w_per_m_k": {"100 K": 0.473, "150 K": 0.69, "200 K": 0.843, "250 K": 0.95, "300 K": 1.03, "400 K": 1.13, "500 K": 1.19, "600 K": 1.23}}, "dielectric_response": {"method": "Perturbation theory in r²SCAN+rVV10 by our DFT code, on a shifted 2×2×2 mesh, with the ions' part from the harmonic modes at Γ. One soft mode can dominate that part in a cell.", "known_error": "These weren't themselves checked against measurements. In 356 oxide cells both constants were a median 2% above those of a method in VASP, whose static constant erred by about 25% against measured oxides. That one was 1.6 to 1.8 times too high for five of nine films with much La or Zr, and only 0.4 to 0.6 of the four highest measured constants, those of Nb₂O₅, SrTa₂O₆, LaLuO₃ and a bismuth borate.", "electronic_dielectric_constant": 2.53, "static_dielectric_constant": 6.46, "mean_born_charges_e": {"Al": 2.7, "Mg": 2.05, "O": -1.69, "Si": 3.12}}, "run_times": ["r²SCAN+rVV10 relaxation, perturbation theory with a field and Allen–Feldman sums in our DFT code (102 atoms): 439 s on 16 vCPUs (AMD EPYC)."]}